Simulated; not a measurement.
{"film": "amorphous InGaZnO₄", "atoms_in_a_cell": {"In": 24, "Ga": 24, "Zn": 24, "O": 96}, "method": "Plane-wave PAW calculations in our DFT code, on periodic amorphous cells of about 72 metal atoms, which a learned potential quenched and r²SCAN relaxed. The other methods are single points there, and the nuclei are at rest. DD-PBE0 has 1/ε∞ of exact exchange, and HISS is a double range-separated hybrid. DD-RSH-CAM has Thomas and Fermi's range here, counting the d shells, which isn't fitted to ε(q) as the published method's is. In the gaps that share is 0.276 and that range 1.28 Å⁻¹, while for ε∞ DD-PBE0's share is 1.11 over r²SCAN's ε∞ of the cell. The structures are from the one k-point (¼, ¼, ¼), and the levels and masses from a 2×2×2 mesh that includes Γ. Permittivities are by perturbation theory, with the field on a shifted 2×2×2 mesh. The middle of the smooth cutoff is at 540 eV, or 510 in the hybrids and 570 in TASK, and the ageing's trials were at 330.", "film's_making": "The film is modelled by 8 cubic, periodic and stoichiometric cells of 168 atoms, with no surface and no hydrogen of their own. A learned potential cooled each from a melt, at 10 K/ps from 1,900 to 700 K, at no pressure. r²SCAN relaxed the cells to zero pressure, though a cube keeps a shear stress of about 1 GPa, and aged them: it put a vacancy (neutral, and +2) or a proton at each O, or a hydride beside each metal atom, relaxed, undid that and relaxed again, and kept any form that was over 0.04 eV lower with no O–O or metal–metal bond. A wider search can still find lower ones. A sputtered or ALD film isn't made so, and its structure may differ.", "definitions": "The gap is from the highest filled level to the lowest empty one. The former is a localised tail state, so it isn't a Tauc gap. An edge's zero is the electrostatic potential within 0.5 Å of the O nuclei, less the free atom's, as a mean. It depends on the PAW datasets, so only changes between films in one method mean anything. Those aren't band offsets, since the zero moves with O's neighbours, as a core level does. The mass is the mean of three at the conduction band's minimum, with no carriers. The ions' part is harmonic and at fixed strain, and one soft mode can raise it greatly, so a film's is its cells' median. A metal atom is bonded to each O within 2.65 Å for In, 2.4 for Ga and 2.5 for Zn. The number of atoms that a state is spread over is the inverse of the sum of their shares' squares. Bragg strength is the mean of the three largest |⟨exp(ik·r)⟩|², and crystal-like atoms are counted by Steinhardt's q₆, each for the more ordered of the cations and the anions. A cell that passed 0.35 or 25% was dropped.", "known_errors": "In one cell of InGaZnO₄, Γ alone gave gaps within 0.05 eV (1.1%) of this mesh's in r²SCAN, TASK, HSE06, PBE0, DD-RSH-CAM and G₀W₀, and finer meshes raised r²SCAN's ε∞ by 0.4%. G₀W₀'s gap there, at Γ, was 21% wider from HSE06 than from r²SCAN. Before any ageing, eight cells of InGaZnO₄ that were three times as large had mean gaps at Γ 11 ± 4% narrower in r²SCAN and 7 ± 2% in HSE06 than eight of this size (with standard errors). So the gap isn't converged in size, probably since a larger cell holds a deeper tail state. In r²SCAN those cells were 1.3 ± 0.8% denser, and their mean bonds 0.1 to 0.2% longer. For ten cells drawn at random across the films, r²SCAN in VASP (at 600 eV, with its own PAW datasets) gave gaps at Γ 1.2 to 2.7% narrower than our DFT code's, and pressures of 0.8 to 1.1 GPa, which our DFT code's stiffnesses turn into 0.8 to 1.2% more volume. With harder datasets, at 750 eV and Γ alone, one of them had −0.6 GPa.", "lab_check": "Against measured films, r²SCAN's densities of InGaZnO₄, In₂O₃ and Ga₂O₃ were 2.3% off and the peaks of six bond lengths 0.9% (root mean squares), within our bars of 5 and 2%. Ten measured gaps, of eight compositions from In:Ga:Zn 1:0:1 to Ga₂O₃, were compared with the nearest of ours. On average HSE06's were 21% too narrow, which misses our bar of 15%, r²SCAN's 56%, TASK's 25% and those of G₀W₀ on r²SCAN 6%, while HISS's were 8% too wide, DD-PBE0's 9% and DD-RSH-CAM's 34%. A measured gap is an extrapolated onset, which leaves out the tail states that set these. HSE06's changes with composition were off by 18% of the measured changes (0.14 eV), within our bar of 50%. With no bar set, for InGaZnO₄ and Ga₂O₃ the root of DD-PBE0's ε∞ was 3 to 5% under the refractive index at 620 to 980 nm, and that ε∞ with the ions' part was 1 and 10% over the static permittivity. The masses and edges weren't checked.", "cell": 4, "structure_in_r²SCAN": {"cube's_side_Å": 12.9591, "positions_Å": ["In 10.328 7.036 10.166", "In 3.371 12.145 7.434", "In 5.339 9.428 7.985", "In 12.015 6.905 0.959", "In 12.894 2.048 3.073", "In 2.517 4.307 1.573", "In 4.865 2.537 5.915", "In 2.414 4.745 5.606", "In 3.030 8.067 6.352", "In 3.859 11.218 10.818", "In 2.200 5.113 11.546", "In 4.354 11.029 1.571", "In 8.044 1.032 5.066", "In 0.653 1.946 12.269", "In 4.895 1.558 9.533", "In 8.631 5.385 12.641", "In 4.024 7.427 10.142", "In 2.266 8.377 2.638", "In 12.885 8.924 5.774", "In 10.168 4.326 3.311", "In 5.365 6.182 0.383", "In 5.501 9.008 3.898", "In 10.241 2.646 0.591", "In 0.829 6.549 8.651", "Ga 9.045 10.139 11.194", "Ga 7.486 7.656 5.553", "Ga 3.665 1.336 2.840", "Ga 5.613 3.560 2.670", "Ga 7.086 0.833 1.896", "Ga 7.642 6.292 2.992", "Ga 9.136 12.300 12.926", "Ga 2.445 10.795 4.906", "Ga 7.341 10.804 2.327", "Ga 0.148 11.887 7.358", "Ga 12.176 4.085 8.892", "Ga 3.365 4.216 8.660", "Ga 9.386 3.165 10.232", "Ga 1.107 12.051 10.258", "Ga 11.826 5.490 5.941", "Ga 4.565 6.011 3.833", "Ga 12.038 4.821 11.638", "Ga 1.745 1.149 5.444", "Ga 0.380 5.578 3.275", "Ga 9.935 12.573 6.861", "Ga 12.561 10.914 3.245", "Ga 5.348 6.007 7.352", "Ga 6.319 12.788 7.485", "Ga 10.238 8.021 6.915", "Zn 1.172 10.180 0.199", "Zn 6.383 12.436 11.925", "Zn 9.830 12.477 3.209", "Zn 11.875 9.545 9.139", "Zn 8.537 12.953 9.596", "Zn 5.930 4.665 10.403", "Zn 7.038 7.610 10.399", "Zn 11.278 9.793 0.531", "Zn 5.121 12.332 4.431", "Zn 7.165 4.473 5.306", "Zn 1.643 12.639 2.113", "Zn 8.763 8.286 0.798", "Zn 11.622 1.003 9.258", "Zn 8.102 5.704 8.418", "Zn 6.794 2.841 12.473", "Zn 11.444 2.329 6.214", "Zn 0.493 7.676 11.438", "Zn 11.845 12.728 1.133", "Zn 8.096 10.673 5.541", "Zn 1.379 1.743 8.640", "Zn 6.045 9.262 12.647", "Zn 8.581 9.781 8.360", "Zn 10.618 7.852 3.629", "Zn 8.115 2.405 7.697", "O 7.139 0.969 8.648", "O 0.621 3.964 2.410", "O 7.064 2.615 6.029", "O 2.095 3.316 12.607", "O 9.935 9.297 9.832", "O 0.809 7.025 2.225", "O 6.719 12.417 5.715", "O 1.920 1.266 3.497", "O 0.458 0.936 1.127", "O 9.864 1.419 9.811", "O 6.563 4.859 12.311", "O 7.388 9.990 3.942", "O 6.267 6.084 9.134", "O 8.948 11.392 1.695", "O 3.487 12.912 1.629", "O 4.114 9.459 9.803", "O 2.709 12.324 9.384", "O 7.032 9.090 9.195", "O 8.397 3.844 8.848", "O 5.986 8.779 6.030", "O 1.989 7.068 10.420", "O 10.945 2.503 2.615", "O 10.838 4.065 5.373", "O 6.637 2.563 1.507", "O 8.658 8.942 6.474", "O 1.840 11.273 11.723", "O 4.209 10.698 3.794", "O 7.968 9.061 12.217", "O 5.957 2.800 10.730", "O 8.477 0.955 3.100", "O 8.196 11.816 11.133", "O 11.540 12.784 7.639", "O 8.721 11.710 7.968", "O 1.143 7.924 7.170", "O 12.441 2.467 8.136", "O 10.476 8.325 1.555", "O 1.384 0.371 7.264", "O 11.713 12.574 3.169", "O 4.832 4.185 7.500", "O 12.927 1.743 5.159", "O 3.981 2.930 2.037", "O 10.809 4.415 10.112", "O 5.586 5.363 2.257", "O 12.816 8.700 12.846", "O 5.144 10.955 12.512", "O 3.399 10.146 6.575", "O 11.291 7.237 5.604", "O 4.751 0.996 7.428", "O 7.662 6.779 1.194", "O 11.388 9.404 7.275", "O 8.474 6.417 10.802", "O 0.515 5.472 5.095", "O 10.304 10.901 12.305", "O 7.568 0.428 0.152", "O 3.332 5.758 0.278", "O 5.005 12.957 10.799", "O 6.169 12.272 2.442", "O 9.575 1.470 6.554", "O 8.805 7.320 4.131", "O 4.305 7.462 8.004", "O 1.418 11.183 3.337", "O 9.634 6.859 8.181", "O 7.112 6.014 6.559", "O 10.425 0.612 0.237", "O 1.932 8.856 4.664", "O 2.769 9.690 1.145", "O 4.135 7.688 3.038", "O 0.650 10.925 5.931", "O 6.084 9.579 1.671", "O 8.793 3.222 11.969", "O 12.635 10.960 1.302", "O 0.349 0.832 10.424", "O 11.480 5.996 2.950", "O 3.881 5.185 10.196", "O 9.414 12.069 5.159", "O 0.453 4.665 10.166", "O 3.051 12.601 5.376", "O 5.452 7.607 11.767", "O 11.910 3.122 12.343", "O 0.103 11.074 9.078", "O 9.631 4.509 1.259", "O 0.376 5.867 12.525", "O 2.087 5.092 7.704", "O 6.320 6.965 4.132", "O 5.305 11.472 8.160", "O 2.754 2.698 5.879", "O 4.026 6.264 5.721", "O 5.355 4.114 4.464", "O 8.117 4.611 3.653", "O 10.778 6.198 12.199", "O 5.055 1.314 4.078", "O 2.978 2.540 9.280", "O 2.822 5.229 3.538", "O 12.171 5.473 7.733", "O 11.872 9.394 3.964", "O 12.295 7.707 9.816"], "greatest_shear_stress_from_being_held_cubic_GPa": 1.0}, "network_in_r²SCAN": {"percent_of_atoms_by_their_number_of_bonds": {"In": {"4": 8, "5": 50, "6": 42}, "Ga": {"4": 67, "5": 25, "6": 8}, "Zn": {"3": 4, "4": 88, "5": 8}, "O": {"3": 55, "4": 45}}, "bonds'_quartiles_Å": {"In–O": [2.098, 2.156, 2.213], "Ga–O": [1.838, 1.869, 1.934], "Zn–O": [1.927, 1.983, 2.057]}, "percent_of_linked_polyhedra_that_share": {"a corner": 83, "an edge": 17, "a face": 0}, "radius_of_a_cell's_widest_void_to_the_nuclei_Å": 2.6, "Bragg_strength": 0.17, "percent_of_crystal-like_atoms": 1, "mean_Bader_charges_e": {"In": 1.95, "Ga": 1.93, "Zn": 1.31, "O": -1.3}}, "edge_states_in_HSE06": {"highest_filled": {"atoms_that_it_is_spread_over": 8, "percent_on": {"In": 4, "Ga": 1, "Zn": 11, "O": 85}}, "lowest_empty": {"atoms_that_it_is_spread_over": 147, "percent_on": {"In": 22, "Ga": 12, "Zn": 16, "O": 50}}}, "values": {"gap, in eV": {"r²SCAN": 1.54, "TASK": 2.52, "HSE06": 2.65, "HISS": 3.55, "DD-PBE0": 3.6, "DD-RSH-CAM": 4.33, "G₀W₀ on r²SCAN": 3.13}, "valence edge against a reference at the O atoms, in eV": {"r²SCAN": -10.29, "TASK": -10.77, "HSE06": -11.1, "HISS": -12.09, "DD-PBE0": -11.69, "DD-RSH-CAM": -12.45}, "conduction edge against a reference at the O atoms, in eV": {"r²SCAN": -8.75, "TASK": -8.25, "HSE06": -8.45, "HISS": -8.54, "DD-PBE0": -8.1, "DD-RSH-CAM": -8.12}, "electron's effective mass, in m₀": {"r²SCAN": 0.238, "TASK": 0.294, "HSE06": 0.263}, "optical permittivity ε∞": {"r²SCAN": 3.96, "DD-PBE0": 3.55}, "ions' part of the static permittivity": {"r²SCAN": 8.0}, "density, in g/cm³": {"r²SCAN": 5.75}, "mean In–O bond, in Å": {"r²SCAN": 2.166}, "mean Ga–O bond, in Å": {"r²SCAN": 1.899}, "mean Zn–O bond, in Å": {"r²SCAN": 1.999}, "mean number of bonds of In": {"r²SCAN": 5.33}, "mean number of bonds of Ga": {"r²SCAN": 4.42}, "mean number of bonds of Zn": {"r²SCAN": 4.04}, "mean number of bonds of O": {"r²SCAN": 3.45}}, "ageing_in_r²SCAN": {"trials": 453, "of_which_lowered_the_cell": 1, "lower_forms_taken": 1, "each_cell's_fall_in_energy_eV": [0.09], "like_trials_afterwards_at_random_sites": 24, "falls_of_over_0.04_eV_in_those": []}, "note_on_the_runs": "A run of the ageing, or of its test, holds dozens to hundreds of relaxations, of which only the longest gives the steps and atoms below. A figure in a warning there is one run's.", "run_times": ["anneals by molecular dynamics, and relaxations with a learned potential, and not DFT, 7 runs (168 atoms): 95 to 1,214 s each on one shared H100.", "r²SCAN relaxation of the atoms and the volume, in our DFT code, 2 runs (168 atoms): 11 s each on one H200.", "r²SCAN relaxations that age the cell, in our DFT code, 2 runs (167 to 169 atoms): 633 to 1,218 s each on one H200.", "permittivities by perturbation theory, in r²SCAN and then DD-PBE0, in our DFT code (168 atoms): 173 s on one H200.", "single points in r²SCAN, TASK, HSE06, HISS, DD-PBE0, DD-RSH-CAM, with the search for lower states, in our DFT code (168 atoms): 184 s on one H200.", "G₀W₀ on r²SCAN, in our DFT code (168 atoms): 38 s on one H200.", "effective masses by perturbation theory, in r²SCAN, TASK and HSE06, in our DFT code (168 atoms): 23 s on one H200.", "r²SCAN relaxations that test the cell's ageing, in our DFT code (167 atoms): 80 s on one H200."]}